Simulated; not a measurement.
{"material": "amorphous SiO₂/largely crystalline HfO₂ with an oxide layer of 75% Sc and 25% Ba", "family": "dipole layers between amorphous silica and largely crystalline hafnia", "design": {"dopant": "Ba", "codopant": "Sc", "share": 75}, "added_cations_1e14_per_cm2": {"Ba": 1.81, "Sc": 5.44}, "method": "Learned potentials made this structure. NEP89 quenched the two films, and PET-MAD relaxed them, and then, with every mass set to 25 u, melted the middle of the stack at 5000 K, held it at 3200 K for 4.5 ps, cooled it to 1400 K in 9 ps and then to 100 K, and relaxed it. r²SCAN at 500 eV (PAW, Γ point, dipole correction) then relaxed it for up to 12 steps, towards 0.12 eV/Å. Atoms tagged 0 stayed where the potentials put them, and those tagged 2 moved as one body. The undoped stacks' and crystalline oxides' values were calculated beforehand in the DFT code, with the same PAW files. A threshold shift is the vacuum step of a blank, which is the same stack with a layer of HfO₂, less this stack's.", "check_against_measurements": "This method missed its check: for six elements, differences between mean shifts were 0.32 V off, where 0.25 was allowed and predicting no change gives 0.44. That supports a large change's direction, and not its size. The other quantities are unchecked. No measured shift was compared for Ba. Measured with Sc alone, in other stacks: −0.05 V for a whole film of its oxide, with fixed charge taken out (Adachi et al., ECS Transactions 11(4), 157, 2007).", "limits": "There is no silicon channel, gate metal or fixed charge, and the layer was put at the interface by hand. The potentials have no explicit long-range electrostatics. PET-MAD's energies favour large dipoles more than r²SCAN's do, so it probably exaggerates differences between layers. The slab's free faces can set its gap. The melt's height is fixed by an assumed volume for each oxide, which the added thickness mostly repeats.", "note": "This is one small glass. Its step scatters from glass to glass by 0.6 to 1.2 V, depending on the layer, so only the mean of many is a prediction. A state's shares are as the DFT code divides it among the atoms, and another division would give other shares.", "zero_of_the_shifts": "The blank only adds HfO₂ to HfO₂, which should shift nothing, yet its vacuum step lies 0.26 ± 0.05 V from that of the stack with no layer, for an unknown cause. So the zero of these shifts is unsure by about that much, and those from the blank were mostly more negative than the measured ones.", "threshold_shift_of_all_cells_V": {"mean": -0.555, "standard_error": 0.081, "cells": 128, "mean_from_the_stack_with_no_layer": -0.291}, "r2SCAN": {"vacuum_step_hafnia_less_silica_eV": -1.008, "slab_gap_eV": 4.275, "highest_filled_state_shares": {"O": 0.96, "Si": 0.0, "Hf": 0.04, "Sc": 0.0, "Ba": 0.0}, "lowest_empty_state_shares": {"O": 0.25, "Si": 0.01, "Hf": 0.03, "Sc": 0.7, "Ba": 0.01}, "threshold_shift_V": -0.536, "largest_force_left_eV_per_angstrom": 0.081, "dopants": {"Ba": {"effective_coordination_number": 6.57, "oxygen_bond_angstrom": 2.803, "share_of_its_oxygens_on_Si": 0.81, "share_of_its_oxygens_on_Hf": 0.44}, "Sc": {"effective_coordination_number": 4.57, "oxygen_bond_angstrom": 2.043, "share_of_its_oxygens_on_Si": 0.53, "share_of_its_oxygens_on_Hf": 0.42}}, "Si_O_Si_bridges": 40, "oxygens_on_one_Si": 16, "O_O_bonds": 0}, "structure_from_the_learned_potentials": {"cell_angstrom": [10.5, 10.5, 29.0], "elements": "O Si Si Si O O O Si O O O O O O O Si O O Si Si O O Si O O Si O O Si O Si O Si O Si O O O Si O O O O O Si Si O O O Si O O O O Si O O Si O O O O O Si O Si O Si Si Si O O O O O Hf O Hf O O Hf Hf Hf Hf Hf O O O Hf O O O O Hf O Hf O O O O O O O O O O O O O Hf O Hf Hf O Hf Hf O O O O Hf Hf O O O Hf O O Hf O Hf Hf Hf O O O Hf O O O O Hf O O O Sc Sc O Sc O O O Sc O O Ba Sc O O Ba Sc O O", "tags": "1110101001101010110001001000111010000111111011110110101010000101001110101111211111112121212222212212122212221221222111112111222111222211221221211111111111111111111", "positions_angstrom": [[2.69, 8.065, 14.112], [7.283, 8.552, 10.356], [2.68, 4.858, 16.503], [6.634, 8.382, 7.512], [6.105, 3.663, 13.866], [3.826, 2.789, 8.826], [8.846, 9.034, 10.578], [9.465, 2.589, 8.279], [0.504, 2.255, 7.815], [8.232, 7.097, 16.256], [8.852, 5.392, 9.932], [0.215, 10.23, 7.773], [4.861, 0.704, 13.043], [9.564, 5.928, 6.092], [6.522, 9.03, 11.707], [0.152, 10.073, 6.137], [9.594, 0.915, 12.169], [7.034, 4.737, 11.582], [8.408, 1.641, 5.842], [4.251, 2.934, 7.287], [5.741, 6.997, 7.513], [3.298, 9.181, 11.756], [5.97, 5.375, 7.434], [7.142, 5.053, 6.37], [8.667, 7.905, 12.852], [5.689, 0.572, 6.104], [8.088, 7.968, 6.968], [10.138, 7.206, 8.402], [10.297, 1.695, 10.946], [1.225, 5.137, 12.781], [7.274, 5.412, 10.151], [8.391, 1.663, 7.477], [3.854, 2.774, 10.453], [6.766, 9.087, 8.954], [2.854, 0.858, 6.15], [1.548, 0.157, 5.478], [4.211, 0.313, 5.434], [0.911, 0.869, 10.013], [10.222, 6.178, 9.688], [9.912, 9.955, 15.066], [2.802, 3.829, 11.044], [0.569, 8.869, 12.585], [0.881, 5.068, 9.924], [4.683, 4.481, 6.987], [2.154, 9.078, 12.955], [7.104, 8.459, 13.112], [1.288, 8.875, 16.541], [9.244, 2.291, 9.849], [3.076, 2.492, 6.225], [5.71, 4.226, 12.394], [0.52, 2.964, 11.651], [6.43, 4.784, 8.87], [6.953, 6.985, 10.284], [9.149, 4.119, 7.883], [0.346, 10.171, 16.345], [2.651, 0.53, 7.76], [1.794, 6.228, 16.487], [9.586, 7.378, 6.869], [9.504, 0.503, 5.444], [8.792, 3.213, 5.444], [6.974, 1.133, 5.254], [3.449, 1.25, 10.892], [6.045, 9.573, 6.599], [3.636, 0.263, 12.142], [5.433, 1.809, 7.141], [8.686, 4.574, 6.389], [10.493, 7.121, 10.969], [9.793, 8.332, 11.706], [1.316, 4.395, 11.379], [1.196, 0.878, 8.394], [4.649, 5.421, 12.6], [10.424, 8.464, 5.972], [8.358, 2.725, 20.075], [4.744, 7.064, 16.237], [1.366, 2.849, 20.031], [8.362, 6.729, 18.286], [10.169, 1.375, 21.931], [3.232, 4.003, 19.649], [3.156, 7.798, 18.236], [8.398, 5.251, 19.84], [4.987, 1.359, 18.242], [10.182, 4.209, 19.587], [10.225, 9.472, 19.633], [6.669, 9.38, 19.637], [6.669, 5.154, 23.32], [1.548, 5.33, 19.597], [4.92, 9.106, 23.684], [5.056, 2.722, 19.995], [4.92, 7.738, 22.214], [3.651, 5.015, 17.82], [3.165, 3.904, 21.734], [6.669, 6.622, 21.925], [10.172, 3.903, 21.737], [10.168, 5.152, 23.322], [3.167, 1.374, 21.928], [8.384, 1.483, 18.452], [4.916, 3.857, 23.684], [1.422, 9.103, 23.686], [4.944, 8.001, 20.055], [10.168, 6.622, 21.929], [4.928, 0.042, 19.876], [1.421, 3.856, 23.696], [1.418, 1.045, 23.746], [8.419, 1.049, 23.745], [3.234, 2.416, 18.361], [8.415, 6.301, 23.743], [6.676, 3.901, 21.736], [4.92, 1.047, 23.738], [3.628, 10.319, 17.747], [4.919, 2.488, 22.213], [6.676, 9.151, 21.73], [1.358, 1.83, 18.019], [1.418, 7.737, 22.211], [1.418, 6.299, 23.743], [8.42, 7.74, 22.212], [1.191, 6.885, 18.335], [10.075, 5.572, 18.017], [1.395, 8.125, 20.076], [9.947, 0.152, 17.692], [4.911, 5.268, 19.935], [10.169, 10.4, 23.317], [3.206, 9.407, 19.572], [1.45, 0.121, 19.359], [6.627, 5.476, 17.993], [3.171, 6.623, 21.929], [6.671, 10.403, 23.316], [10.171, 9.152, 21.73], [6.767, 0.251, 18.036], [6.678, 4.137, 19.608], [8.29, 7.997, 20.045], [1.418, 2.49, 22.22], [8.421, 2.492, 22.218], [3.168, 10.399, 23.315], [8.424, 3.857, 23.695], [8.5, 0.064, 19.883], [10.038, 8.052, 18.254], [3.168, 5.152, 23.32], [6.672, 1.374, 21.926], [6.824, 2.821, 17.944], [4.921, 6.299, 23.746], [8.422, 9.106, 23.687], [4.955, 6.638, 18.415], [3.168, 9.151, 21.729], [5.067, 9.551, 15.626], [7.642, 1.733, 15.158], [4.228, 6.467, 14.152], [6.501, 8.072, 15.944], [6.198, 7.416, 13.922], [5.764, 0.604, 14.764], [10.032, 2.751, 18.133], [5.19, 3.105, 11.296], [2.314, 0.222, 13.24], [8.809, 0.614, 13.978], [1.297, 0.984, 16.166], [5.053, 1.952, 16.137], [10.441, 6.887, 14.792], [6.476, 3.238, 15.781], [6.535, 8.051, 18.064], [3.527, 4.816, 15.124], [2.187, 2.77, 14.134], [3.365, 8.775, 16.36], [7.306, 9.74, 14.104], [1.726, 3.565, 16.63]]}, "structure_after_r2SCAN": {"cell_angstrom": [10.5, 10.5, 29.0], "elements": "O Si Si Si O O O Si O O O O O O O Si O O Si Si O O Si O O Si O O Si O Si O Si O Si O O O Si O O O O O Si Si O O O Si O O O O Si O O Si O O O O O Si O Si O Si Si Si O O O O O Hf O Hf O O Hf Hf Hf Hf Hf O O O Hf O O O O Hf O Hf O O O O O O O O O O O O O Hf O Hf Hf O Hf Hf O O O O Hf Hf O O O Hf O O Hf O Hf Hf Hf O O O Hf O O O O Hf O O O Sc Sc O Sc O O O Sc O O Ba Sc O O Ba Sc O O", "tags": "1110101001101010110001001000111010000111111011110110101010000101001110101111211111112121212222212212122212221221222111112111222111222211221221211111111111111111111", "positions_angstrom": [[2.73, 8.118, 14.028], [7.357, 8.576, 10.321], [2.733, 5.032, 16.319], [6.634, 8.382, 7.512], [6.068, 3.741, 13.773], [3.826, 2.789, 8.826], [8.927, 9.049, 10.462], [9.465, 2.589, 8.279], [0.504, 2.255, 7.815], [8.258, 7.244, 16.06], [8.885, 5.377, 9.907], [0.215, 10.23, 7.773], [4.98, 0.74, 12.924], [9.564, 5.928, 6.092], [6.615, 9.142, 11.642], [0.152, 10.073, 6.137], [9.588, 0.853, 12.095], [7.082, 4.738, 11.547], [8.408, 1.641, 5.842], [4.251, 2.934, 7.287], [5.741, 6.997, 7.513], [3.412, 9.164, 11.684], [5.97, 5.375, 7.434], [7.142, 5.053, 6.37], [8.738, 8.026, 12.787], [5.689, 0.572, 6.104], [8.088, 7.968, 6.968], [10.138, 7.206, 8.402], [10.297, 1.693, 10.926], [1.239, 5.142, 12.756], [7.309, 5.427, 10.124], [8.391, 1.663, 7.477], [3.866, 2.752, 10.436], [6.766, 9.087, 8.954], [2.854, 0.858, 6.15], [1.548, 0.157, 5.478], [4.211, 0.313, 5.434], [0.934, 0.885, 10.012], [10.25, 6.172, 9.682], [10.002, 10.057, 14.9], [2.77, 3.727, 11.082], [0.666, 8.932, 12.441], [0.91, 5.059, 9.914], [4.683, 4.481, 6.987], [2.23, 9.113, 12.85], [7.184, 8.572, 13.042], [1.322, 9.008, 16.465], [9.24, 2.287, 9.839], [3.076, 2.492, 6.225], [5.711, 4.288, 12.296], [0.462, 2.972, 11.664], [6.43, 4.784, 8.87], [7.024, 7.006, 10.291], [9.149, 4.119, 7.883], [0.403, 10.308, 16.192], [2.651, 0.53, 7.76], [1.869, 6.406, 16.294], [9.586, 7.378, 6.869], [9.504, 0.503, 5.444], [8.792, 3.213, 5.444], [6.974, 1.133, 5.254], [3.537, 1.198, 10.792], [6.045, 9.573, 6.599], [3.759, 0.244, 12.054], [5.433, 1.809, 7.141], [8.686, 4.574, 6.389], [10.499, 7.106, 10.971], [9.86, 8.4, 11.624], [1.304, 4.369, 11.372], [1.196, 0.878, 8.394], [4.679, 5.513, 12.431], [10.424, 8.464, 5.972], [8.37, 2.956, 19.848], [4.776, 7.214, 16.065], [1.365, 3.083, 19.816], [8.379, 6.938, 18.092], [10.18, 1.636, 21.716], [3.242, 4.22, 19.44], [3.188, 7.965, 18.056], [8.425, 5.478, 19.622], [4.982, 1.55, 18.074], [10.204, 4.433, 19.355], [10.227, 9.697, 19.428], [6.683, 9.602, 19.426], [6.68, 5.414, 23.105], [1.573, 5.553, 19.344], [4.931, 9.366, 23.47], [5.069, 2.956, 19.794], [4.931, 7.998, 21.999], [3.713, 5.175, 17.623], [3.176, 4.164, 21.519], [6.68, 6.882, 21.71], [10.183, 4.164, 21.522], [10.179, 5.413, 23.108], [3.178, 1.635, 21.714], [8.391, 1.694, 18.224], [4.927, 4.117, 23.47], [1.432, 9.363, 23.471], [4.968, 8.236, 19.845], [10.179, 6.883, 21.715], [4.938, 0.269, 19.696], [1.432, 4.116, 23.482], [1.429, 1.306, 23.532], [8.43, 1.31, 23.53], [3.238, 2.595, 18.192], [8.426, 6.561, 23.529], [6.687, 4.162, 21.522], [4.931, 1.308, 23.524], [3.659, 10.489, 17.555], [4.93, 2.748, 21.998], [6.687, 9.412, 21.516], [1.369, 2.033, 17.818], [1.429, 7.998, 21.996], [1.429, 6.56, 23.529], [8.43, 8.0, 21.997], [1.195, 7.131, 18.098], [10.097, 5.788, 17.773], [1.403, 8.352, 19.854], [9.962, 0.345, 17.479], [4.924, 5.495, 19.755], [10.18, 10.66, 23.102], [3.221, 9.61, 19.361], [1.458, 0.339, 19.15], [6.641, 5.666, 17.791], [3.182, 6.884, 21.714], [6.682, 10.663, 23.101], [10.182, 9.412, 21.515], [6.768, 0.45, 17.823], [6.691, 4.356, 19.406], [8.299, 8.239, 19.847], [1.429, 2.751, 22.006], [8.432, 2.752, 22.003], [3.179, 10.659, 23.101], [8.435, 4.118, 23.48], [8.509, 0.303, 19.665], [10.017, 8.267, 18.066], [3.179, 5.412, 23.106], [6.684, 1.634, 21.711], [6.809, 3.017, 17.756], [4.932, 6.56, 23.532], [8.433, 9.366, 23.472], [4.977, 6.834, 18.23], [3.179, 9.411, 21.514], [5.079, 9.686, 15.466], [7.682, 1.873, 15.112], [4.293, 6.583, 13.996], [6.531, 8.226, 15.78], [6.252, 7.506, 13.782], [5.828, 0.739, 14.677], [10.041, 2.96, 17.912], [5.202, 3.137, 11.239], [2.434, 0.239, 13.143], [8.841, 0.728, 13.923], [1.369, 1.109, 15.993], [5.034, 2.112, 15.961], [10.444, 6.822, 14.624], [6.474, 3.4, 15.678], [6.565, 8.243, 17.87], [3.606, 4.944, 14.965], [2.425, 2.798, 14.048], [3.39, 8.897, 16.171], [7.361, 9.823, 14.078], [1.766, 3.746, 16.446]]}, "run_times": ["melt and quench of 2 cells with the learned potential PET-MAD, 64 runs (163 atoms): 2,089 to 5,390 s each on 4 vCPUs (AMD EPYC, Intel Xeon).", "r²SCAN relaxation, 128 runs (163 atoms): 116 to 1,160 s each on 16 vCPUs (AMD EPYC, Intel Xeon).", "HSE06 single point, 4 runs (163 atoms): 442 to 1,558 s each on 16 vCPUs (AMD EPYC, Intel Xeon)."]}